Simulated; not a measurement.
{"step": "CH3CH2CH2* → CH3CH2CH* + H*", "face": "Mo(110)", "about": "Part of a network of reactions for the thermal atomic layer deposition of Mo on itself. The slab was cut from the crystal at rev-vdW-DF2's lattice (a = 3.149 Å), and is 6.7 Å thick, with its lowest 50% of atoms held. In rev-vdW-DF2's tests of this slab with Cl, CO and an adatom, a finer k-mesh than the energies' moved an energy of adsorption by up to 0.03 eV (1.5%), a wider cell (where the site was the same) by 0.02 eV (0.8%), and more held layers by 0.02 eV (0.9%), where the percentages are of those energies' mean size. ", "method": "Plane-wave PAW DFT in our DFT code. rev-vdW-DF2 made the structures and vibrations, from starts that learned potentials proposed, and r²SCAN+rVV10, optB88-vdW and RPBE are single points on those structures. optB88-vdW is close kin to rev-vdW-DF2, so their agreement shows little, and RPBE has no dispersion, so it binds large fragments too weakly. A star marks what is adsorbed. Each fragment is alone in its cell on a clean face, where a film that grows is crowded and rough. Energies are electronic, with no zero-point energy unless they say so. The slab is Mo64, with its lowest 32 atoms held, in a cell of 1.12 nm² by 25 Å, with a dipole correction. Its k-mesh is 2×2 shifted for structures and 3×3 for energies, which are extrapolated from a Gaussian smearing of 0.2 eV. Each energy had a search for lower electronic states. rev-vdW-DF2's also tested for a magnet, and the other methods have spin only where it found one. Wavenumbers are with the slab held still, so by the reduced mass the stretch of a bond to one of its atoms is too low, by up to about half where that atom is much the lighter. Reactants and products are each at their lowest found, and apart, from runs that aren't among those timed here. Atoms count as bonded within 1.22 times the sum of their covalent radii plus 0.1 Å, and hollows of different stacking aren't told apart.", "search": "The learned potential PET-MAD began 18 scans and 40 guesses with the bonds half made, and refined the lowest, which it also tried at 24 other places. Another learned potential climbed from 32 copies of the lowest tops. DFT tried 3 of the lowest paths, and a lower one may exist. Moves between sites and conformers are taken to be faster than the step. One calculator jumped between all these structures, which is the likely cause of any warning on its trajectory's energy.", "known_errors": ["Against 15 barriers of small molecules on Ru, Rh, Ir and NiAl, derived from measurements (three are those of functionals that match molecular beams, one of them RPBE), the mean absolute error was 0.41 eV (46% of the mean size) in rev-vdW-DF2, 0.50 (55%) in r²SCAN+rVV10, 0.35 (39%) in optB88-vdW and 0.16 (18%) in RPBE. On average rev-vdW-DF2 put the 7 from the gas 0.56 eV (77%) too low, the 5 splittings on the surface 0.29 eV (31%) too low and the 3 recombinations 0.28 eV (22%) too high. In rev-vdW-DF2, 29 differences between them of over 0.2 eV (0.87 on average) were 58% off, and 86% had the right sign. So rev-vdW-DF2 missed our pass mark (0.2 eV and 25%, with differences under 50% off and 85% right in sign). RPBE met it. Trends between faces are barely tested. No measured case had a halogen, a precursor or a large ligand, or was on Mo or a silicide.", "A random 162 steps were searched again on PET-MAD alone, about three times as hard and from another seed. In rev-vdW-DF2 its top was over 0.1 eV lower (about 14% of a typical barrier) in 24, and that much higher in 11. Only 10 of the lower ones were converged saddles that lead to the products, and those were at most 0.5 eV lower.", "As a test of the program alone, VASP made r²SCAN+rVV10 single points on the same structures for 1099 steps of smaller fragments without spin. Its barriers differed from our DFT code's by a mean 0.004 eV (0.6% of their mean size), and by at most 0.03."], "outcome": "The top is a saddle that was converged on DFT's forces, with a negative curvature along its mode. DFT relaxations from its two sides gave the structures before and after it. Those could stop at 0.05 eV/Å, so either may be a shelf and no true minimum.", "top_above_the_reactants_eV": {"rev-vdW-DF2": 0.58, "r²SCAN+rVV10": 0.63, "optB88-vdW": 0.61, "RPBE": 0.66, "range": "0.08 eV, 13% of their mean size (0.05 eV without RPBE)"}, "reaction_energy_eV": {"rev-vdW-DF2": -0.33, "r²SCAN+rVV10": -0.37, "optB88-vdW": -0.3, "RPBE": -0.28, "range": "0.09 eV, 28% of their mean size (0.07 eV without RPBE)", "signs": "agree"}, "rates": {"about": "By transition-state theory, at kT/h over the highest in free energy of the top and the two sides, with no tunnelling, diffusion or count of equivalent paths. Where two fragments meet, a constant is per site, and is to be multiplied by both coverages. The adsorbate's atoms vibrate harmonically on a rigid slab, with imaginary modes and those under 50 cm⁻¹ raised to that, which understates the entropy of what is loosely bound.", "°C": [200, 300, 400], "forward": {"rev-vdW-DF2_zero_point_change_to_the_top_eV": -0.16, "rev-vdW-DF2_prefactor_over_the_top_at_300_°C_per_s": "6.3e+12", "log10_rate_constant_per_s": {"rev-vdW-DF2": [8.3, 9.1, 9.7], "r²SCAN+rVV10": [7.7, 8.7, 9.3], "optB88-vdW": [7.9, 8.8, 9.5], "RPBE": [7.4, 8.4, 9.1], "range": [0.9, 0.7, 0.6], "range_without_RPBE": [0.6, 0.4, 0.4]}}, "backward": {"rev-vdW-DF2_zero_point_change_to_the_top_eV": -0.02, "rev-vdW-DF2_prefactor_over_the_top_at_300_°C_per_s": "4.1e+12", "log10_rate_constant_per_s": {"rev-vdW-DF2": [3.1, 4.8, 6.0], "r²SCAN+rVV10": [2.1, 3.9, 5.3], "optB88-vdW": [3.0, 4.7, 5.9], "RPBE": [2.7, 4.4, 5.7], "range": [1.0, 0.9, 0.7], "range_without_RPBE": [1.0, 0.9, 0.7]}}}, "in_rev-vdW-DF2": {"apart": {"CH3CH2CH2*": "C to 3 Mo; H to 1 Mo (×3); C to 1 Mo", "CH3CH2CH*": "C to 3 Mo; H to 1 Mo (×2); C to 1 Mo", "H*": "H to 3 Mo"}, "along_the_path": {"before": {"eV_against_the_top_on_the_structures_mesh": -0.53, "parting_C1–H3_Å": 1.15, "bonded": "C to 3 Mo; H to 1 Mo (×3); C to 1 Mo"}, "top": {"eV_against_the_top_on_the_structures_mesh": 0.0, "parting_C1–H3_Å": 1.66, "bonded": "C to 3 Mo; H to 1 Mo (×3); C to 1 Mo"}, "after": {"eV_against_the_top_on_the_structures_mesh": -0.96, "parting_C1–H3_Å": 3.12, "bonded": "C to 3 Mo; H to 1 Mo (×2); H to 3 Mo; C to 1 Mo"}}, "at_the_top": {"bonds_to_the_slab_Å": {"C1–Mo(s)": [2.23, 2.23, 2.25], "H2–Mo(s)": [2.07], "H3–Mo(s)": [1.79], "C4–Mo(s)": [2.51], "H5–Mo(s)": [1.98]}, "own_bonds_Å": {"C1–H2": 1.15, "C1–C4": 1.51, "C4–H5": 1.19, "C4–C7": 1.53}, "bader_charge_e": -0.78, "bader_charges_e": {"C1": -0.6, "C4": -0.0, "C7": 0.03}, "work_function_eV": {"clean": 4.84, "with_it": 4.28}, "d_band_centre_of_the_bonded_atoms_when_clean_eV": -0.21, "largest_move_of_a_slab_atom_Å": 0.15, "wavenumbers_cm-1": "932i 87 111 197 228 255 302 367 463 510 722 881 924 1024 1037 1063 1180 1246 1274 1355 1412 1430 1534 1639 2027 2447 2884 2953 2981 3020", "structure_Å": "C1 0.00 0.00 1.56; H2 -0.93 0.51 1.99; H3 -0.80 -1.43 1.78; C4 1.14 0.22 2.53; H5 2.14 0.54 1.97; H6 0.93 1.08 3.18; C7 1.59 -0.99 3.34; H8 1.84 -1.83 2.67; H9 0.78 -1.33 4.00; H10 2.48 -0.75 3.94; Mo(s) -0.24 -1.69 0.10; Mo(s) -1.27 0.97 0.00; Mo(s) 1.48 0.84 0.13"}}, "run_times": ["a search for a fragment's poses with the learned potential PET-MAD (74 atoms): 141 s on 16 vCPUs (AMD EPYC).", "a search for a step's saddles with the learned potential PET-MAD (74 atoms): 417 s on 16 vCPUs (AMD EPYC).", "rev-vdW-DF2 search for a saddle and its ends in our DFT code, with the learned potential PET-MAD choosing the steps (74 atoms): 783 s on 16 vCPUs (AMD EPYC).", "rev-vdW-DF2 relaxation of a slab in our DFT code (64 atoms): 29 s on 16 vCPUs (AMD EPYC).", "rev-vdW-DF2 single point on a slab in our DFT code, with a search for lower electronic states, 3 runs (64 to 74 atoms): 20 to 443 s each on 16 vCPUs (AMD EPYC).", "r²SCAN+rVV10 single point on a slab in our DFT code, with a search for lower electronic states, 2 runs (64 to 74 atoms): 166 to 203 s each on 16 vCPUs (AMD EPYC).", "optB88-vdW single point on a slab in our DFT code, with a search for lower electronic states, 2 runs (64 to 74 atoms): 41 to 65 s each on 16 vCPUs (AMD EPYC).", "RPBE single point on a slab in our DFT code, with a search for lower electronic states, 2 runs (64 to 74 atoms): 45 to 51 s each on 16 vCPUs (AMD EPYC).", "searches for saddles and their ends with a learned potential, and not DFT (74 atoms): 19 s on one shared H100.", "rev-vdW-DF2 force constants of an adsorbate by finite differences in our DFT code, 2 runs (74 atoms): 442 to 588 s each on 16 vCPUs (AMD EPYC)."]}